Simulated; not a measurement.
{"film": "amorphous In–Ga–Zn oxide (In:Ga:Zn = 3:1:2)", "defect": "one added H", "method": "Plane-wave PAW DFT in VASP 6.6.1, with the potentials In_d, Ga_d_GW, Zn, O and H, at 450 eV, in a periodic amorphous cell of about 72 metal atoms, made self-consistent at the one k-point (¼, ¼, ¼). Each run begins with a rough one in PBEsol, which in a charged cell gives a BRMIX warning, as it starts from neutral atoms. Every run is a single point at a structure that r²SCAN relaxed in our DFT code, in a cell that a learned potential had quenched. A defect's structure is a minimum from a search about one site. It needn't be the lowest there, nor its charge the stable one. The cell has one defect for about 100 O, and a uniform background cancels any charge. Its O are matched to the perfect film's by the least movement, which also names any vacant site, and a distance from the defect is from the nearest of that site and its H. r²SCAN and LAK are meta-GGAs, and HSE06 is a screened hybrid. A quadrupole coupling, as NMR sees it, is C_Q = eQV_zz/h, where V_zz is the largest principal value in size of the electric field gradient at the nucleus, with the atoms at rest and no spin. η is that tensor's asymmetry, from 0 to 1, and near 1 the sign of C_Q means little. Q is 2.85783 for ²H, −25.58 for ¹⁷O, 772 for ¹¹⁵In, 107 for ⁷¹Ga and 122 for ⁶⁷Zn, in mb (Pyykkö, Mol. Phys. 116, 1328, 2018), the last good to 8%. The cores are frozen, so their polarisation is left out. The atoms described are any H, any hydroxyl's O, the nearest metal to any H on metal and, where electrons are trapped, the nearby metal or pair of metals whose spheres gain most s electrons in r²SCAN. Beside an H, those must also match the metals that hold the electrons in our DFT code. If that leaves no O or no metal, the most changed one is added, which is that within 4 Å whose 1s level the defect moves most, up or down. In, Ga and Zn count as bonded to O within 2.65, 2.35 and 2.5 Å, and to H within 2.45, 2.2 and 2.25, and H to O within 1.3.", "film's_making": "The film is modelled by 7 cubic, periodic and stoichiometric cells of 168 atoms, with no surface and no hydrogen of their own. A learned potential cooled each from a melt, at 10 K/ps from 1,900 to 700 K, at no pressure. 1 more of this film's cells was dropped for beginning to crystallise. r²SCAN relaxed the cells to zero pressure, though a cube keeps a shear stress of about 1 GPa, and aged them: it put a vacancy (neutral, and +2) or a proton at each O, or a hydride beside each metal atom, relaxed, undid that and relaxed again, and kept any form that was over 0.04 eV lower with no O–O or metal–metal bond. A wider search can still find lower ones. A sputtered or ALD film isn't made so, and its structure may differ.", "known_errors": "Against PySCF's r²SCAN with all electrons in 11 small molecules, the gradients at In, Ga and Zn were on average 10 to 12% too small with the usual potentials, and 2 to 4% with semicore ones, which free the next s and p shells. With either they were about 4% too small at O, and 3% too large at H. In four cells of amorphous InGaZnO₄, semicore potentials raised In's by 10%, Ga's by 9% and Zn's by 4%. No value here is corrected for that. In five defects' cells with the usual potentials, a cutoff of 600 eV or four k-points moved an element's in r²SCAN by under 1% on average. No larger cell was tried, and no second code has repeated a film.", "lab_check": "Against seven measured couplings of Zn, Ga and O in crystalline oxides and hydroxides, r²SCAN's median miss was 20%, which misses our bar of 15%, LAK's 20% and HSE06's 18%. r²SCAN's were 20 to 26% too small at three Ga, 43% at the one Zn, and up to 17% too large at three O. With semicore potentials, which we tried afterwards, its median miss was 18%. We found none at In or H, or in a film.", "series": "Quadrupole couplings: added H atoms in amorphous In–Ga–Zn oxide (In:Ga:Zn = 3:1:2)", "cell": {"name": "cell 1, site 120", "atoms_with_no_defect": "In36 Ga12 Zn24 O96", "side_Å": 12.97, "film's_density_g/cm³": 6.19}, "charge": "−1", "hydrogen_is": "a hydroxyl", "atoms_within_4_Å_of_the_defect_or_described_below,_by_their_numbers_in_this_cell,_xyz_in_Å": "H 168: 0.00 0.00 0.00; O 141: 0.50 0.12 0.84; O 134: -1.63 -0.47 -0.76; O 107: 1.06 -0.14 -2.05; Zn 49: -0.35 -1.45 -1.86; Zn 64: 1.04 1.68 -1.44; Zn 51: 2.51 0.08 0.60; In 12: -0.52 1.94 1.64; In 3: -2.11 -1.16 1.14; Zn 69: 1.05 -2.62 0.61; O 116: 0.51 2.86 0.04; O 148: -2.17 0.69 2.02; Zn 71: -2.78 1.09 -1.01; O 126: -0.69 -2.74 1.55; O 139: 2.72 -1.85 -0.10; O 120: 2.91 1.58 -0.62; O 74: 0.02 -3.27 -1.10; O 130: -1.71 2.60 -1.61; In 28: 2.88 -1.09 -2.13; In 20: 1.82 0.05 3.48", "about_this_form": ["In r²SCAN this form's highest filled level lies over the conduction edge or within 0.3 eV of it, so in a larger cell the band may take its electrons.", "Its H is bonded as at charge +1, and metals nearby trap the two further electrons. Except in Ga-rich films with no In, such forms nearly always lie over their site's form at +1 in HSE06, even with the Fermi level at the conduction edge."], "nuclei": [{"nucleus": "²H of atom 168", "is": "a hydroxyl's H", "neighbours_(and_how_many_O_each_metal_has)": "nearest O at 0.985 and 1.86 Å; its O has Zn at 2.02 Å (4 O), In at 2.24 Å (5 O)", "C_Q_MHz": {"r²SCAN": 0.24, "LAK": 0.239, "HSE06": 0.242}, "η": {"r²SCAN": 0.04, "LAK": 0.04, "HSE06": 0.04}}, {"nucleus": "¹⁷O of atom 141", "is": "a hydroxyl's O", "neighbours_(and_how_many_O_each_metal_has)": "Zn at 2.02 Å (4 O), In at 2.24 Å (5 O); H at 0.985 Å", "from_the_defect_Å": 0.98, "in_the_perfect_film": "Zn at 1.98 Å (4 O), In at 2.06 Å (5 O), In at 2.21 Å (5 O)", "moved_from_there_Å": 0.91, "in_the_perfect_film_in_r²SCAN": {"C_Q_MHz": 3.75, "η": 0.58}, "C_Q_MHz": {"r²SCAN": -5.06, "LAK": -5.38, "HSE06": -5.03}, "η": {"r²SCAN": 0.88, "LAK": 0.78, "HSE06": 0.93}}, {"nucleus": "¹¹⁵In of atom 20", "is": "a metal with a share of the trapped electrons", "neighbours": "O at 2.15, 2.22 and 2.49 Å; nearest metal Zn at 2.96 Å", "from_the_defect_Å": 3.93, "in_the_perfect_film": "O at 2.05, 2.06, 2.19, 2.30 and 2.32 Å; nearest metal Zn at 2.94 Å", "moved_from_there_Å": 0.59, "s_electrons_gained_in_r²SCAN": 0.31, "in_the_perfect_film_in_r²SCAN": {"C_Q_MHz": -429, "η": 0.34}, "C_Q_MHz": {"r²SCAN": -371, "LAK": -376, "HSE06": -395}, "η": {"r²SCAN": 0.64, "LAK": 0.61, "HSE06": 0.61}}], "other_atoms_within_4_Å": {"columns": "the atom (and its neighbours), its distance from the defect in Å, C_Q in MHz in the perfect film in r²SCAN, the same here in r²SCAN, LAK and HSE06, and η here in r²SCAN", "rows": ["O 134 (InZn2) 1.86 4.55 4.32 4.03 4.50 0.55", "O 107 (InZn2) 2.31 4.22 4.56 4.27 4.70 0.66", "Zn 49 (4 O) 2.38 16.2 11.1 11.4 11.4 0.75", "Zn 64 (4 O) 2.45 -26.4 22.3 22.8 22.7 0.90", "Zn 51 (4 O) 2.58 -7.7 16.8 17.1 16.9 0.58", "In 12 (5 O) 2.60 -134 164 163 171 0.39", "In 3 (4 O) 2.67 266 -285 -279 -304 0.87", "Zn 69 (4 O) 2.89 25.2 24.4 24.9 -25.1 0.99", "O 116 (In3Zn) 2.90 1.44 -0.85 -0.73 -0.97 0.49", "O 148 (In3) 3.05 6.13 6.02 5.57 6.34 0.61", "Zn 71 (4 O) 3.15 10.1 8.6 8.9 8.8 0.46", "O 126 (In3Zn) 3.22 2.22 2.15 2.03 2.19 0.38", "O 139 (In2Zn2) 3.29 2.95 3.24 3.08 3.40 0.57", "O 120 (In2Zn2) 3.37 -3.13 3.07 2.98 3.14 0.82", "O 74 (InGaZn2) 3.45 2.04 2.11 2.00 2.20 0.54", "O 130 (InZn3) 3.50 1.51 1.49 1.42 1.52 0.54", "In 28 (5 O) 3.75 -357 -314 -313 -333 0.52"]}, "run_times": ["r²SCAN ground state, with core levels and field gradients, in VASP, 2 runs (168 to 169 atoms): 529 to 961 s each on 16 vCPUs (AMD EPYC).", "LAK ground state, with core levels and field gradients, in VASP (169 atoms): 597 s on 16 vCPUs (Intel Xeon).", "HSE06 ground state, with core levels and field gradients, in VASP (169 atoms): 3,438 s on 16 vCPUs (Intel Xeon)."]}